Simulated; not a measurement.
{"formula": "Rb2CO3", "space_group": "P2_1/c", "property": "relaxed structure and ground state", "method": {"name": "BLYP", "program": "dft", "in_general": "The crystal is relaxed with density functional theory in a plane-wave PAW code, using BLYP, a GGA functional, with spin. DFT starts from a learned potential's guess (PET-MAD or PET-OMat) where that lies near the starting structure, and from the starting structure too where the guess goes far. A few collinear magnetic orders are tried wherever a moment survives, and the relaxation keeps the starting symmetry unless such an order lowers it. All this is at 0 K, for perfectly ordered crystals, without zero-point energy, spin–orbit coupling, a Hubbard U or long-range dispersion forces."}, "values": {"volume_Å3_per_atom": 20.26, "density_g_per_cm3": 3.16, "formation_energy_eV_per_atom": -1.773, "band_gap_eV": 3.07, "least_direct_gap_eV": 3.07, "magnetic_order": "none"}, "structure": {"cell": {"a": 6.055, "b": 10.269, "c": 7.829, "beta": 92.87}, "sites": [["Rb", "4e", 0.2463, 0.2238, 0.4774], ["Rb", "4e", 0.2543, 0.5806, 0.3217], ["C", "4e", 0.249, 0.5855, 0.739], ["O", "4e", 0.0666, 0.6429, 0.7795], ["O", "4e", 0.2451, 0.0365, 0.1901], ["O", "4e", 0.4354, 0.6499, 0.7437]], "relaxed_in": "BLYP", "starting_structure": "a measured one from the Crystallography Open Database", "before_relaxation": {"space_group": "P2_1/c", "cell": {"a": 5.875, "b": 10.129, "c": 7.307, "beta": 97.29}, "sites": [["Rb", "4e", 0.2386, 0.2344, 0.4765], ["Rb", "4e", 0.2568, 0.5824, 0.2965], ["C", "4e", 0.2623, 0.5824, 0.7557], ["O", "4e", 0.1015, 0.6343, 0.8344], ["O", "4e", 0.2449, 0.0373, 0.1994], ["O", "4e", 0.4406, 0.6501, 0.7333]]}}, "measured": ["Measured at an unlisted temperature: a = 5.875 Å, b = 10.129 Å, c = 7.307 Å and β = 97.29° (Chemistry - A European Journal 11, 1119, 2005; COD 1536449). The relaxed volume is 12.7% larger. In the measured cell, the relaxed fractional coordinates put the farthest atom 0.44 Å from its measured place. One Rb atom's nearest Rb in the measured crystal lies at 3.65 Å, and in the relaxed one those two lie 4.02 Å apart. Either the calculation or the measurement may be at fault, since published coordinates are often much less sure than the cell."], "notes_on_the_results": {"notes": ["Relaxed Rb₂CO₃: space group P2_1/c, 24 atoms in the primitive cell, 20.26 Å³ per atom, 3.16 g/cm³", "Neighbours: Rb1 has 6 O at 2.87 to 3.02 Å [RbO₆ octahedron, angles 79 to 112°]. Rb2 has 8 O at 3.05 to 3.50 Å and 4 C at 3.27 to 3.51 Å [1 more O at 3.87 Å]. C has 3 O (1 at 1.30 and 2 at 1.31 Å) and 1 Rb at 3.27 Å. O1 has 1 C at 1.30 Å and 4 Rb at 2.87 to 3.09 Å. O2 has 1 C at 1.31 Å and 5 Rb at 2.96 to 3.13 Å. O3 has 1 C at 1.31 Å and 5 Rb (4 at 2.94 to 3.08 and 1 at 3.50 Å). The shortest Rb–Rb distance is 3.86 Å.", "DFT ends in this structure both from the starting structure and from a learned potential's guess.", "Formation energy: −1.773 eV per atom, from bcc Rb (space group Im-3m), graphite (space group P6_3/mmc) and O₂ molecules.", "Magnetism: no moments survive from a start with parallel spins.", "Band gap (BLYP): 3.07 eV, direct, at Γ."]}, "run_times": {"this_calculation": ["BLYP single point, 2 runs (24 atoms, 24 k-points, spin-polarised): 39 to 40 s each on 4 vCPUs (Intel Xeon).", "BLYP single point (24 atoms, 84 k-points): 21 s on 16 vCPUs (Intel Xeon).", "BLYP relaxation, 2 runs (24 atoms, 24 k-points): 7 s (2 steps) and 8 s (8 steps) on 16 vCPUs.", "BLYP relaxation, 2 runs (24 atoms): 8 s (12 k-points, 2 steps) and 21 s (20 k-points, 6 steps) on 4 vCPUs (Intel Xeon).", "BLYP single point with band energies (24 atoms, 24 k-points, bands at 75 k-points): 21 s on 16 vCPUs (Intel Xeon).", "BLYP single point with band energies (24 atoms, 24 k-points, bands at 5 k-points): 16 s on 4 vCPUs (Intel Xeon).", "Together these used 23 vCPU-minutes."]}}